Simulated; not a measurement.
{"formula": "PuGa2", "space_group": "P6/mmm", "property": "plasma frequency and Fermi velocity", "method": {"name": "r²SCAN", "program": "The DFT code and BoltzTraP2 26.3.1", "known_error": "In our tests on 28 metals, its plasma frequencies missed the measured ones by 13% in the median and were mostly too high, most of all in the magnets Fe and FeSn, at 1.7 and 2.6 times the measured."}, "notes": ["BoltzTraP2 interpolated the bands from 240 irreducible k-points. The sums over the Fermi surface are at 300 K, without spin–orbit coupling. The plasma frequency is Drude's, unscreened. All electrons are taken to have one mean free path λ, which isn't calculated. Correlations that make electrons heavier are left out.", "In reality an actinide's 5f bands are much changed by spin–orbit coupling and by correlation, which are left out, so these figures are only a rough guide wherever those bands reach the Fermi level.", "These are the figures of the magnetic order that is given, and can change much with that order.", "The remaining notes are on the crystal's structure and ground state.", "A real form can lie above another if it is made at high pressure or temperature. DFT can also misrank two forms, as r²SCAN puts rutile above anatase, and hcp Co above bcc.", "A partly filled 5f shell has several states in r²SCAN, and a calculation can end in one that is up to 0.1 eV per atom above the lowest, with another gap and another ranking of the magnetic orders. In our tests, r²SCAN's volumes for metals with moments on plutonium ran from 6% too small to 10% too large.", "The ground state's moments on plutonium are the spins alone, without the orbital moments that spin–orbit coupling brings. The real moments on plutonium, and their order, may be quite different, and in many such metals they vanish.", "DFT can miss strong correlation in the 5f bands of plutonium, so the real states at the Fermi level may be quite different.", "r²SCAN can give a metal moments that are too large, or that the real one lacks, and can choose the wrong order."], "caution": "The crystal's structure or ground state is in some doubt; see the notes after the results.", "values": {"plasma_frequency_eV": 3.35, "rms_fermi_velocity_1e5_m_per_s": 3.61, "resistivity_times_mean_free_path_1e-16_ohm_m2": 17.6, "lowest_plasma_frequency_eV": 3.34, "highest_plasma_frequency_eV": 3.37, "resistivity_times_mean_free_path_along_best_axis_1e-16_ohm_m2": 17.3, "resistivity_times_mean_free_path_along_worst_axis_1e-16_ohm_m2": 17.8, "spin_polarisation_of_current_percent": 13}, "structure": {"cell": {"a": 4.215, "c": 4.282}, "sites": [["Pu", "1a", 0, 0, 0], ["Ga", "2d", "1/3", "2/3", 0.5]], "relaxed_in": "r²SCAN", "starting_structure": "a measured one from the Crystallography Open Database"}, "ground_state": {"method": "r²SCAN", "program": "dft", "energy_above_hull_meV_per_atom": 6, "magnetic_order": "ferromagnetic", "kind_of_order_is_decided_in_this_method": false}, "notes_on_the_results": {"notes": ["The plasma frequency is 3.34 eV in the ab plane and 3.37 along c, with a root mean square of 3.35.", "The resistivity times λ is 17.8 × 10⁻¹⁶ Ω m² in the ab plane and 17.3 along c, with a harmonic mean of 17.6.", "The mean plasma frequency is 2.52 eV for the majority spin and 2.21 eV for the minority spin, which add in squares. In these sums the two spins have 0.51 and 0.21 states per eV and atom, with root-mean-square velocities of 3.22 and 4.43 × 10⁵ m/s. With one relaxation time, the current's spin polarisation is 13%, in favour of the majority spin.", "The remaining notes are on the crystal's structure and ground state.", "Started from a learned potential's guess instead, DFT relaxes the crystal into another form, with space group P6/mmm and 20.30 Å³ per atom, which is 6 meV per atom lower.", "The crystal lies 6 meV per atom above another structure of this formula, one from the Materials Project in space group P6/mmm too, with much the same sites but 8% smaller in volume.", "The magnetic order is undecided, since the states that were compared may fill their orbitals differently."]}, "run_times": {"this_property": ["r²SCAN single point with band energies, 2 runs (3 atoms, 16×16×16 k-mesh, spin-polarised): 57 s (bands at 96 k-points) and 64 s (bands at 240 k-points) on 4 vCPUs (AMD EPYC).", "r²SCAN single point with band energies (3 atoms, 16×16×16 k-mesh, bands at 320 k-points, spin-polarised): 23 s on 16 vCPUs (AMD EPYC).", "BoltzTraP2, band interpolation and Boltzmann transport, 2 runs (3 atoms, 8 bands): 10 s (96 irreducible k-points) and 10 s (240 irreducible k-points) on 4 vCPUs (AMD EPYC).", "Together these used 16 vCPU-minutes."]}}